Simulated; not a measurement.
{"subject": "A step of wet etching: the Si–Si bond of Si(OH)₂–Si on an edge of a ten-atom cage cut from silicon and capped with H, as on a (100) face, attacked in water by F⁻ with NH₄⁺, with 3 further water molecules", "context": "The cluster is a free molecule that stands for one site of silicon, with no lattice to hold it. The etchant is met in ammonium fluoride. Clusters and etchants are crossed systematically, so this needn't be a workable etch, and one step's rate isn't a film's etch rate.", "cluster_smiles": "O[Si:1]1(O)[SiH]2[SiH2][SiH]3[SiH2][SiH]([SiH2]2)[SiH2][SiH:2]1[SiH2]3", "etchant_smiles": "[F-:3].[NH4+]", "numbered_atoms": "1 is the centre, 2 leaves it, and 3 or an atom like it attacks. Protons on N, O, S and halogens are free to move, so the names are of the starting forms.", "total_charge": 0, "method": {"search": "A learned potential (OrbMol-v2), with a correction for the solvent that we fitted to DFT, searched at random for the complexes, intermediates and saddles, with protons passing directly or by way of the other molecules. It kept only paths on which the named etchant breaks the named bond, though a water may bind the centre too, and which leave the cluster's other bonds whole. So an attack by another of the molecules, on another bond or on a capping group may be faster. Most of that search ran on a quicker network that we taught to copy the potential, which then refined the lowest. All structures are closed shells, so no path by way of radicals, or of the solid's own electrons and holes, was searched.", "structures_and_vibrations": "B3LYP-D4 in PySCF, in a C-PCM continuum of water with SMD's radii (but at least 2 Å for metals), then converged the lowest candidates, followed each saddle downhill to both its ends by relaxations in short steps, and gave the vibrations, by differences of its forces. Its basis is def2-SVP on H to F, and def2-TZVP on heavier atoms without the main groups' f functions, with diffuse functions on N, chalcogens and halogens. Every structure, vibration and energy here is from DFT or beyond. ", "energies": "Final energies are single points by PySCF, in the def2-TZVPD basis with density fitting, in SMD's continuum of water at 25 °C, with SMD18's radii for Br and I and at least 2 Å for each metal. Elements past Kr have def2's scalar-relativistic core potentials, and there is no other relativity, no spin–orbit coupling and no counterpoise correction. The second continuum is C-PCM, with 1.2 times the van der Waals radii (1.32 Å for H, and at least 2.4 Å for metals) and no surface tensions. The values in a vacuum are on the same structures. There most ions with two or more negative charges don't bind their last electrons, which only the basis holds in. CCSD(T) is a composite estimate of its basis limit in a vacuum, with ωB97M-V's solvation energy added: Hartree–Fock in quadruple zeta, MP2's correlation extrapolated from triple and quadruple zeta (both by PySCF), and Psi4's DLPNO-CCSD(T) less its local MP2 in triple zeta, with its normal cut-offs, but for a tight one on pairs and looser ones on triples. The bases are jun-cc-pV(n+d)Z for H, B to F and Al to Cl, cc-pwCVnZ for the d block, and aug-cc-pwCVnZ less its highest diffuse shell for the heavier p block, with core potentials from Cu on. The d block's outer cores and the heavier p block's d shells are correlated, and other cores are frozen. On 14 small reactions of ours, the local approximation was 0.014 eV (0.6% of their mean size) from canonical CCSD(T) on average, and at most 0.04 eV (3%), and bound every complex a little too weakly.", "charges_and_bond_orders": "Charges, Wiberg's bond orders (both in intrinsic atomic orbitals) and frontier levels are ωB97M-V's in SMD. Atoms are numbered by their lines in that point's own structure, and angles are in degrees.", "free_energies": "A free energy adds to each method's energy the zero-point and thermal terms of a rigid rotor and harmonic oscillator, with Grimme's free-rotor entropy for soft modes, at 1 mol/L. Each state is the lowest arrangement that was found for it, with no symmetry number or entropy of conformers, so values are for one bond. Changes of conformer and of hydrogen bonds, the moves of protons away from an intermediate's centre or within the reactants' and products' complexes, and a metal's uptake of water are all taken to be fast.", "barriers_and_rates": "The barrier is the largest rise in free energy along the path, from the separate reactants, their complex, or any intermediate that is reached before that rise's top. B3LYP-D4, with estimated thermal terms, judges which minima off the path are so reached. But where such a minimum seemed deep enough to raise the barrier, and its way in lay within about 30 kJ/mol of that top, ωB97M-V at 25 °C settles it for all methods. Every method's barrier is along the path that is lowest by ωB97M-V, which needn't be its own lowest. Rates are Eyring's, with no tunnelling or recrossing. The continuum is that of pure water at 25 °C at every temperature, which is a rough stand-in for a hot or concentrated bath, and its own entropy is counted in the energy. Bringing molecules together costs a gas's entropy here, so a barrier from the separate reactants probably grows too fast with temperature, by roughly 15 kJ/mol in 100 K, and these rates give no reliable activation energy."}, "known_errors": "These calculations missed their check against measurements, in every method. On 31 measured rates of molecules in water, ωB97M-V's barriers are 13 kJ/mol (17%) off on average, which is over a hundredfold in rate. It orders 49 of 53 clearly different pairs of molecules' rates rightly, but its differences are about as far off as the measured ones are large. Against 19 etch rates of Si, Ge and their compounds, each taken as one site's barrier, it's 27 kJ/mol (30%) off, and orders only 16 of 21 clear pairs rightly, so it doesn't predict selectivities. Its 22 activation energies are 30 kJ/mol (51%) too low on average. No molecule tested an oxidation, fluoride's attack on Si, or any bond of Si or Ge but Si–O, and nothing tested HfO₂, ZrO₂, a low-k film or any III–V compound but AlN. For Si–Si and Si–H bonds, ωB97M-V's barriers are 4 kJ/mol (5%) off on average against five etch rates of silicon, in baths with no oxidant. In our own tests, three new searches in place of the one, with an earlier and less thorough way of following them up, moved 102 barriers by 4 kJ/mol (6%) on average, 13 of them by over 10, and by at most 26. Converging and vibrating the structures again in a triple-zeta basis on every atom moved 21 smaller cases' barriers by 1.2 kJ/mol (1.4%) on average, and by at most 4. The forces leave out the grid's response. Adding it, on a finer grid, moved 34 structures' free energies by 0.3 kJ/mol on average (0.4% of a typical barrier), and by at most 3.", "separate_reactants": {"about": "The zero of every level is the cluster alone at 1 mol/L, and the etchant together with its waters at 1 mol/L, each in the continuum. That leaves out the coming together of F⁻ and NH₄⁺ from a dilute bath, whose free energy is −6 kJ/mol by ωB97M-V at 1 mol/L, from three waters round each. The etchant's waters are arranged as in a further search, for forms with fewer hydrogen bonds, whose softer vibrations lower the free energy. ", "cluster": {"centre": "Si2", "centre's_charge": 1.12, "centre's_neighbours": [{"atoms": "Si2–Si11", "group": "SiH(Si)(Si), which leaves", "length_ang": 2.355, "bond_order": 0.9, "charge": -0.06}, {"atoms": "Si2–O1", "group": "OH", "length_ang": 1.664, "bond_order": 0.76, "charge": -0.9, "hydrogen_bonds_accepted": 0, "angle_from_the_leaving_atom": 111}, {"atoms": "Si2–O3", "group": "OH", "length_ang": 1.664, "bond_order": 0.76, "charge": -0.9, "hydrogen_bonds_accepted": 0, "angle_from_the_leaving_atom": 110}, {"atoms": "Si2–Si4", "group": "SiH(Si)(Si)", "length_ang": 2.343, "bond_order": 0.94, "charge": -0.01, "angle_from_the_leaving_atom": 112}], "highest_filled_eV": -8.979, "lowest_empty_eV": 0.361}, "etchant_with_its_waters": {"molecules": "F⁻ + NH₄⁺ + 3 H₂O", "highest_filled_eV": -11.274, "imaginary_modes_counted_as_real_per_cm": ["50i", "33i", "23i", "15i"]}}, "mechanism": "associative: the centre takes a new group, and the bond breaks afterwards", "lowest_path_found": [{"point": "the reactants' complex", "molecules": "Si₁₀H₁₆O₂ + F⁻ + NH₄⁺ + 3 H₂O", "free_energy_at_25_C_kJ_per_mol": {"ωB97M-V": 22.1, "PBE0-D3(BJ)": 11.8, "r²SCAN-D4": 13.4, "LC-ωPBE-D3(BJ)": 21.6, "ωB97M-V in C-PCM": 18.3}, "energy_without_thermal_terms_by_ωB97M-V_kJ_per_mol": -62.8, "centre": "Si2", "centre's_charge": 1.12, "centre's_neighbours": [{"atoms": "Si2–Si11", "group": "SiH(Si)(Si), which leaves", "length_ang": 2.349, "bond_order": 0.93, "charge": -0.02}, {"atoms": "Si2–O1", "group": "OH", "length_ang": 1.653, "bond_order": 0.78, "charge": -0.93, "hydrogen_bonds_accepted": 0, "angle_from_the_leaving_atom": 106}, {"atoms": "Si2–O3", "group": "OH", "length_ang": 1.655, "bond_order": 0.77, "charge": -0.92, "hydrogen_bonds_accepted": 1, "angle_from_the_leaving_atom": 108}, {"atoms": "Si2–Si4", "group": "SiH(Si)(Si)", "length_ang": 2.362, "bond_order": 0.89, "charge": -0.07, "angle_from_the_leaving_atom": 111}]}, {"point": "saddle 1", "what": "Between the two ends of its descents, Si2–F13 forms.", "unstable_mode_per_cm": "142i", "that_mode_mostly_changes": ["Si2–F13"], "free_energy_at_25_C_kJ_per_mol": {"ωB97M-V": 45.2, "PBE0-D3(BJ)": 47.2, "r²SCAN-D4": 45.6, "LC-ωPBE-D3(BJ)": 52.6, "ωB97M-V in C-PCM": 47.5}, "energy_without_thermal_terms_by_ωB97M-V_kJ_per_mol": -38.2, "centre": "Si2", "centre's_charge": 1.19, "centre's_neighbours": [{"atoms": "Si2–Si11", "group": "SiH(Si)(Si), which leaves", "length_ang": 2.397, "bond_order": 0.84, "charge": -0.06}, {"atoms": "Si2–O1", "group": "OH", "length_ang": 1.684, "bond_order": 0.71, "charge": -0.87, "hydrogen_bonds_accepted": 1, "angle_from_the_leaving_atom": 97}, {"atoms": "Si2–O3", "group": "OH", "length_ang": 1.673, "bond_order": 0.74, "charge": -0.9, "hydrogen_bonds_accepted": 0, "angle_from_the_leaving_atom": 94}, {"atoms": "Si2–Si4", "group": "SiH(Si)(Si)", "length_ang": 2.358, "bond_order": 0.88, "charge": -0.04, "angle_from_the_leaving_atom": 105}, {"atoms": "Si2–F13", "group": "F", "length_ang": 2.174, "bond_order": 0.2, "charge": -0.66, "hydrogen_bonds_accepted": 2, "angle_from_the_leaving_atom": 173}]}, {"point": "intermediate 1", "what": "an adduct", "molecules": "Si₁₀H₁₆O₂F⁻ + NH₄⁺ + 3 H₂O", "free_energy_at_25_C_kJ_per_mol": {"ωB97M-V": 33.5, "PBE0-D3(BJ)": 36.0, "r²SCAN-D4": 32.3, "LC-ωPBE-D3(BJ)": 46.4, "ωB97M-V in C-PCM": 25.5}, "energy_without_thermal_terms_by_ωB97M-V_kJ_per_mol": -54.3, "centre": "Si2", "centre's_charge": 1.26, "centre's_neighbours": [{"atoms": "Si2–Si11", "group": "SiH(Si)(Si), which leaves", "length_ang": 2.453, "bond_order": 0.76, "charge": -0.12}, {"atoms": "Si2–O1", "group": "OH", "length_ang": 1.708, "bond_order": 0.67, "charge": -0.87, "hydrogen_bonds_accepted": 1, "angle_from_the_leaving_atom": 88}, {"atoms": "Si2–O3", "group": "OH", "length_ang": 1.705, "bond_order": 0.68, "charge": -0.87, "hydrogen_bonds_accepted": 1, "angle_from_the_leaving_atom": 88}, {"atoms": "Si2–Si4", "group": "SiH(Si)(Si)", "length_ang": 2.369, "bond_order": 0.86, "charge": -0.05, "angle_from_the_leaving_atom": 100}, {"atoms": "Si2–F13", "group": "F", "length_ang": 1.809, "bond_order": 0.4, "charge": -0.64, "hydrogen_bonds_accepted": 1, "angle_from_the_leaving_atom": 171}]}, {"point": "saddle 2", "what": "Between the two ends of its descents, Si2–Si11 breaks.", "unstable_mode_per_cm": "48i", "that_mode_mostly_changes": ["Si2–Si11"], "free_energy_at_25_C_kJ_per_mol": {"ωB97M-V": 39.7, "PBE0-D3(BJ)": 42.5, "r²SCAN-D4": 38.8, "LC-ωPBE-D3(BJ)": 64.4, "ωB97M-V in C-PCM": 34.9}, "energy_without_thermal_terms_by_ωB97M-V_kJ_per_mol": -46.2, "centre": "Si2", "centre's_charge": 1.47, "centre's_neighbours": [{"atoms": "Si2–Si11", "group": "SiH(Si)(Si), which leaves", "length_ang": 3.002, "bond_order": 0.34, "charge": -0.36}, {"atoms": "Si2–O1", "group": "OH", "length_ang": 1.666, "bond_order": 0.73, "charge": -0.89, "hydrogen_bonds_accepted": 0, "angle_from_the_leaving_atom": 83}, {"atoms": "Si2–O3", "group": "OH", "length_ang": 1.657, "bond_order": 0.73, "charge": -0.88, "hydrogen_bonds_accepted": 1, "angle_from_the_leaving_atom": 88}, {"atoms": "Si2–Si4", "group": "SiH(Si)(Si)", "length_ang": 2.338, "bond_order": 0.89, "charge": -0.06, "angle_from_the_leaving_atom": 86}, {"atoms": "Si2–F13", "group": "F", "length_ang": 1.693, "bond_order": 0.5, "charge": -0.62, "hydrogen_bonds_accepted": 1, "angle_from_the_leaving_atom": 175}]}, {"point": "intermediate 2", "what": "an intermediate with the bond broken and a new group on the centre", "molecules": "Si₁₀H₁₆O₂F⁻ + NH₄⁺ + 3 H₂O", "free_energy_at_25_C_kJ_per_mol": {"ωB97M-V": 22.9, "PBE0-D3(BJ)": 27.0, "r²SCAN-D4": 21.1, "LC-ωPBE-D3(BJ)": 52.2, "ωB97M-V in C-PCM": 14.9}, "energy_without_thermal_terms_by_ωB97M-V_kJ_per_mol": -59.5, "centre": "Si2", "centre's_charge": 1.58, "centre's_neighbours": [{"atoms": "Si2–Si11", "group": "SiH(Si)(Si), which leaves", "length_ang": 4.115, "bond_order": 0, "charge": -0.41}, {"atoms": "Si2–O1", "group": "OH", "length_ang": 1.637, "bond_order": 0.79, "charge": -0.9, "hydrogen_bonds_accepted": 1, "angle_from_the_leaving_atom": 101}, {"atoms": "Si2–O3", "group": "OH", "length_ang": 1.642, "bond_order": 0.75, "charge": -0.9, "hydrogen_bonds_accepted": 1, "angle_from_the_leaving_atom": 47}, {"atoms": "Si2–Si4", "group": "SiH(Si)(Si)", "length_ang": 2.335, "bond_order": 0.91, "charge": -0.06, "angle_from_the_leaving_atom": 80}, {"atoms": "Si2–F13", "group": "F", "length_ang": 1.631, "bond_order": 0.61, "charge": -0.59, "hydrogen_bonds_accepted": 0, "angle_from_the_leaving_atom": 146}]}, {"point": "saddle 3", "what": "Between the two ends of its descents, H18 moves from O1 to Si11.", "unstable_mode_per_cm": "963i", "that_mode_mostly_changes": ["O1–H18", "Si11–H18"], "free_energy_at_25_C_kJ_per_mol": {"ωB97M-V": 35.8, "PBE0-D3(BJ)": 34.2, "r²SCAN-D4": 19.5, "LC-ωPBE-D3(BJ)": 58.8, "ωB97M-V in C-PCM": 27.2}, "energy_without_thermal_terms_by_ωB97M-V_kJ_per_mol": -33.7, "centre": "Si2", "centre's_charge": 1.59, "centre's_neighbours": [{"atoms": "Si2–Si11", "group": "SiH(Si)(Si), which leaves", "length_ang": 4.124, "bond_order": 0, "charge": -0.2}, {"atoms": "Si2–O1", "group": "OH", "length_ang": 1.618, "bond_order": 0.82, "charge": -0.95, "hydrogen_bonds_accepted": 2, "angle_from_the_leaving_atom": 41}, {"atoms": "Si2–O3", "group": "OH", "length_ang": 1.637, "bond_order": 0.8, "charge": -0.92, "hydrogen_bonds_accepted": 0, "angle_from_the_leaving_atom": 151}, {"atoms": "Si2–Si4", "group": "SiH(Si)(Si)", "length_ang": 2.341, "bond_order": 0.89, "charge": -0.07, "angle_from_the_leaving_atom": 85}, {"atoms": "Si2–F13", "group": "F", "length_ang": 1.641, "bond_order": 0.58, "charge": -0.6, "hydrogen_bonds_accepted": 0, "angle_from_the_leaving_atom": 94}], "other_changing_bonds": [{"atoms": "O1–H18", "length_ang": 1.246, "bond_order": 0.38}, {"atoms": "Si11–H18", "length_ang": 1.843, "bond_order": 0.53}], "other_imaginary_modes_counted_as_real_per_cm": ["7i"]}, {"point": "the products' complex", "molecules": "Si₁₀H₁₆O₂F⁻ + NH₄⁺ + 3 H₂O", "free_energy_at_25_C_kJ_per_mol": {"ωB97M-V": -54.0, "PBE0-D3(BJ)": -38.3, "r²SCAN-D4": -54.7, "LC-ωPBE-D3(BJ)": -33.9, "ωB97M-V in C-PCM": -59.4}, "energy_without_thermal_terms_by_ωB97M-V_kJ_per_mol": -133.6, "centre": "Si2", "centre's_charge": 1.58, "centre's_neighbours": [{"atoms": "Si2–Si11", "group": "SiH₂(Si)(Si), which leaves", "length_ang": 4.201, "bond_order": 0, "charge": 0.2}, {"atoms": "Si2–O1", "group": "OH", "length_ang": 1.645, "bond_order": 0.75, "charge": -0.94, "hydrogen_bonds_accepted": 0}, {"atoms": "Si2–O3", "group": "O", "length_ang": 1.585, "bond_order": 0.99, "charge": -1.07, "hydrogen_bonds_accepted": 2}, {"atoms": "Si2–Si4", "group": "SiH(Si)(Si)", "length_ang": 2.358, "bond_order": 0.85, "charge": -0.09}, {"atoms": "Si2–F13", "group": "F", "length_ang": 1.653, "bond_order": 0.56, "charge": -0.61, "hydrogen_bonds_accepted": 0}]}], "barrier": {"at_25_C_kJ_per_mol": {"ωB97M-V": 45.2, "PBE0-D3(BJ)": 47.2, "r²SCAN-D4": 45.6, "LC-ωPBE-D3(BJ)": 64.4, "ωB97M-V in C-PCM": 47.5}, "range_over_the_methods_kJ_per_mol": 19.2, "that_range_as_percent_of_ωB97M-V's_barrier": 43, "by_ωB97M-V_it_runs": "from the separate reactants to saddle 1", "its_parts_by_ωB97M-V_kJ_per_mol": {"energy_in_a_vacuum": -96.6, "the_continuum": 58.4, "zero_point_energy": 15.6, "thermal_enthalpy": -5.6, "minus_T_times_entropy": 73.5}, "the_same_rise_by_the_structures'_B3LYP-D4_kJ_per_mol": 63.3}, "rates": [{"celsius": 25, "barrier_by_ωB97M-V_kJ_per_mol": 45.2, "log10_of_the_rate_per_second_with_1_mol_per_L_of_etchant_with_its_parts_together": {"ωB97M-V": 4.9, "PBE0-D3(BJ)": 4.5, "r²SCAN-D4": 4.8, "LC-ωPBE-D3(BJ)": 1.5, "ωB97M-V in C-PCM": 4.5}}, {"celsius": 80, "barrier_by_ωB97M-V_kJ_per_mol": 58.0, "log10_of_the_rate_per_second_with_1_mol_per_L_of_etchant_with_its_parts_together": {"ωB97M-V": 4.3, "PBE0-D3(BJ)": 4.0, "r²SCAN-D4": 4.2, "LC-ωPBE-D3(BJ)": 1.4, "ωB97M-V in C-PCM": 3.9}}], "net_reaction": {"about": "That bond's reaction with the neutral reagent, between separate molecules in the continuum with no explicit water, each at 1 mol/L but for water, which is pure. Against eight measured equilibria, ωB97M-V's net reactions are 28 kJ/mol (109%) too favourable for the four in which HF replaces a borate's OH, and 6 (47%) off on average for the rest. Against the NBS tables (Wagman et al., J. Phys. Chem. Ref. Data 11, Suppl. 2, 1982), ωB97M-V in SMD hydrates a lone HF 14 kJ/mol (43%) too weakly, and a water 4 kJ/mol (16%) too strongly, which by itself makes the side with HF too high.", "smiles": "F + O[Si]1(O)[SiH]2[SiH2][SiH]3[SiH2][SiH]([SiH2]2)[SiH2][SiH]1[SiH2]3 >> O[Si](O)(F)[SiH]1[SiH2][SiH]2[SiH2][SiH2][SiH2][SiH]([SiH2]2)[SiH2]1", "free_energy_at_25_C_kJ_per_mol": {"ωB97M-V": -111.2, "PBE0-D3(BJ)": -87.9, "r²SCAN-D4": -109.1, "LC-ωPBE-D3(BJ)": -92.9, "CCSD(T)": -101.7, "ωB97M-V in C-PCM": -108.2}, "energy_without_thermal_terms_by_ωB97M-V_kJ_per_mol": -145.4}, "starts_in_the_search": 10274, "series": ["A bond on an edge of a ten-atom cage cut from silicon and capped with H, as on a (100) face, in which what changes is the centre's groups", "Si–Si bonds of a centre with OH in cages cut from silicon, in which what changes is the site", "M(OH)₂–M′ in a ten-atom cage, as on a (100) face, in which what changes is the elements", "Si(OH)₂–Si on an edge of a ten-atom cage cut from silicon and capped with H, as on a (100) face with each etchant"], "structures_ang": {"the separate cluster": ["O 3.555 0.359 -0.351", "Si 2.045 0.842 -0.855", "O 2.138 2.064 -1.981", "Si 0.986 1.760 1.022", "Si -1.147 2.486 0.368", "Si -2.376 0.683 -0.498", "Si -2.572 -0.973 1.155", "Si -0.442 -1.725 1.794", "Si 0.789 0.082 2.650", "Si 0.649 -2.627 -0.079", "Si 0.848 -0.983 -1.741", "Si -1.282 -0.225 -2.367", "H 4.084 -0.214 -0.927", "H 2.368 1.843 -2.897", "H 1.786 2.905 1.550", "H -1.023 3.558 -0.659", "H -1.868 3.056 1.539", "H -3.735 1.155 -0.897", "H -3.371 -2.116 0.630", "H -3.288 -0.421 2.339", "H -0.577 -2.775 2.846", "H 0.098 0.624 3.853", "H 2.142 -0.377 3.068", "H -0.129 -3.788 -0.594", "H 2.000 -3.118 0.308", "H 1.570 -1.532 -2.928", "H -2.090 -1.351 -2.914", "H -1.156 0.807 -3.433"], "the reactants' complex": ["O 2.403 1.658 -0.272", "Si 0.831 1.233 0.011", "O -0.236 2.310 -0.651", "Si 0.443 -0.932 -0.850", "Si -1.674 -1.706 -0.201", "Si -1.847 -1.718 2.140", "Si -0.178 -3.115 3.022", "Si 1.942 -2.326 2.391", "Si 2.084 -2.347 0.046", "Si 2.213 -0.150 3.231", "Si 0.563 1.265 2.345", "Si -1.545 0.454 2.976", "F -0.475 2.246 -3.144", "N -3.064 2.173 -0.530", "O -2.874 1.262 -3.169", "O 1.520 1.166 -4.376", "O 3.469 0.751 -2.542", "H 2.828 1.334 -1.116", "H -0.310 2.313 -1.669", "H 0.533 -0.941 -2.339", "H -2.737 -0.837 -0.778", "H -1.896 -3.086 -0.715", "H -3.191 -2.227 2.543", "H -0.284 -3.147 4.508", "H -0.371 -4.505 2.523", "H 2.993 -3.216 2.968", "H 3.434 -1.887 -0.386", "H 1.910 -3.746 -0.436", "H 3.566 0.366 2.879", "H 2.119 -0.191 4.718", "H 0.752 2.651 2.869", "H -2.618 1.347 2.455", "H -1.657 0.436 4.462", "H -3.535 3.080 -0.443", "H -3.468 1.516 0.145", "H -3.164 1.800 -1.507", "H -2.041 2.280 -0.355", "H -2.807 0.296 -3.183", "H -1.932 1.593 -3.227", "H 0.731 1.566 -3.908", "H 1.199 0.329 -4.743", "H 3.608 -0.205 -2.459", "H 2.761 0.855 -3.233"], "saddle 1": ["O 0.716 2.519 -0.234", "Si -0.626 1.526 -0.012", "O -2.110 2.264 0.216", "Si -0.645 -0.614 -1.002", "Si -2.573 -1.700 -0.207", "Si -2.473 -2.026 2.116", "Si -0.619 -3.383 2.601", "Si 1.345 -2.322 1.876", "Si 1.188 -1.971 -0.435", "Si 1.556 -0.223 2.896", "Si -0.289 1.108 2.324", "Si -2.170 0.023 3.215", "F -0.993 2.152 -2.062", "N 3.367 1.535 -0.455", "O -3.324 1.407 -3.120", "O 0.775 1.735 -3.949", "O 3.082 0.604 -3.065", "H 0.716 2.922 -1.119", "H -2.516 2.576 -0.609", "H -0.724 -0.613 -2.490", "H -3.778 -0.892 -0.553", "H -2.730 -3.025 -0.874", "H -3.719 -2.702 2.586", "H -0.550 -3.637 4.068", "H -0.752 -4.704 1.924", "H 2.526 -3.183 2.179", "H 2.457 -1.367 -0.929", "H 1.034 -3.282 -1.130", "H 2.830 0.403 2.435", "H 1.662 -0.386 4.375", "H -0.140 2.404 3.061", "H -3.391 0.863 3.046", "H -2.022 -0.241 4.676", "H 2.423 1.905 -0.215", "H 4.065 2.282 -0.383", "H 3.618 0.779 0.191", "H 3.329 1.165 -1.441", "H -3.683 0.757 -2.498", "H -2.450 1.662 -2.736", "H 0.341 1.191 -4.623", "H 0.089 1.868 -3.242", "H 2.942 -0.354 -3.016", "H 2.219 0.975 -3.387"], "intermediate 1": ["O 0.858 -1.728 -0.934", "Si 0.656 -0.033 -0.983", "O 1.808 1.064 -0.369", "Si -1.179 0.845 -2.196", "Si -3.053 -0.569 -2.107", "Si -3.898 -0.749 0.072", "Si -4.525 1.390 0.810", "Si -2.660 2.816 0.806", "Si -1.832 2.951 -1.383", "Si -0.987 1.898 2.167", "Si -0.321 -0.160 1.262", "Si -2.188 -1.566 1.451", "F 1.604 -0.047 -2.524", "N 2.465 -2.931 1.022", "O 4.197 -0.875 -2.214", "O 4.671 -1.326 0.495", "O 3.471 0.829 1.786", "H 1.227 -2.100 -1.752", "H 2.433 1.392 -1.036", "H -0.877 1.038 -3.649", "H -2.687 -1.926 -2.608", "H -4.118 -0.049 -3.012", "H -5.091 -1.648 0.084", "H -5.592 1.943 -0.073", "H -5.093 1.303 2.186", "H -3.071 4.172 1.279", "H -0.672 3.888 -1.416", "H -2.879 3.531 -2.274", "H 0.159 2.852 2.222", "H -1.507 1.780 3.562", "H 0.680 -0.712 2.239", "H -2.700 -1.671 2.850", "H -1.852 -2.955 1.017", "H 1.771 -2.573 0.326", "H 3.366 -2.403 0.870", "H 2.613 -3.936 0.891", "H 2.119 -2.760 1.972", "H 4.774 -0.205 -2.609", "H 3.284 -0.553 -2.379", "H 4.335 -0.537 0.982", "H 4.525 -1.119 -0.458", "H 2.973 0.508 2.554", "H 2.795 0.935 1.073"], "saddle 2": ["O 0.969 0.738 -3.114", "Si 1.061 -0.125 -1.692", "O 0.553 -1.701 -1.726", "Si 1.390 0.934 0.366", "Si 0.075 0.045 2.099", "Si -2.075 0.963 2.287", "Si -1.937 3.304 2.263", "Si -1.038 4.012 0.213", "Si 1.183 3.267 0.168", "Si -2.162 3.015 -1.589", "Si -1.817 0.691 -1.438", "Si -3.239 0.262 0.382", "F 2.685 -0.518 -1.962", "N 4.202 -2.019 -0.087", "O -1.708 -2.899 -0.915", "O 1.971 -3.658 -0.488", "O -0.281 -4.263 1.016", "H 0.120 1.161 -3.302", "H -0.364 -1.965 -1.454", "H 2.810 0.704 0.800", "H -0.030 -1.431 1.919", "H 0.830 0.266 3.368", "H -2.690 0.507 3.571", "H -1.097 3.800 3.392", "H -3.301 3.878 2.452", "H -1.048 5.505 0.162", "H 1.943 3.886 1.293", "H 1.854 3.700 -1.093", "H -3.575 3.510 -1.594", "H -1.543 3.585 -2.828", "H -2.668 0.205 -2.596", "H -3.504 -1.205 0.552", "H -4.596 0.893 0.361", "H 3.982 -1.293 -0.786", "H 5.111 -2.446 -0.293", "H 3.437 -2.738 -0.142", "H 4.226 -1.598 0.848", "H -1.282 -3.404 -0.178", "H -2.424 -2.399 -0.491", "H 1.487 -2.979 -1.026", "H 2.163 -4.386 -1.100", "H 0.585 -4.100 0.572", "H -0.259 -3.705 1.809"], "intermediate 2": ["O 1.087 -0.304 -2.700", "Si 1.106 1.105 -1.867", "O 2.002 1.006 -0.494", "Si -1.066 1.922 -1.604", "Si -2.669 0.199 -1.578", "Si -3.353 -0.488 0.556", "Si -4.024 1.452 1.692", "Si -2.110 2.712 2.186", "Si -1.163 3.470 0.172", "Si -0.599 1.374 3.389", "Si 0.288 -0.244 1.934", "Si -1.637 -1.582 1.727", "F 1.961 2.166 -2.763", "N 2.427 -2.890 0.347", "O 3.410 -1.510 -3.112", "O 0.316 -2.713 -1.484", "O 4.089 -0.782 -0.562", "H 1.962 -0.742 -2.929", "H 1.492 0.611 0.298", "H -1.305 2.696 -2.861", "H -2.150 -0.946 -2.377", "H -3.859 0.728 -2.306", "H -4.539 -1.377 0.358", "H -4.993 2.233 0.869", "H -4.720 1.088 2.960", "H -2.514 3.937 2.943", "H 0.215 3.986 0.409", "H -1.972 4.622 -0.325", "H 0.461 2.303 3.897", "H -1.330 0.925 4.619", "H 1.027 -1.116 2.940", "H -2.268 -2.081 2.993", "H -1.365 -2.831 0.941", "H 3.113 -2.146 0.091", "H 2.110 -2.746 1.312", "H 2.874 -3.810 0.277", "H 1.606 -2.843 -0.308", "H 3.836 -1.280 -2.253", "H 3.960 -1.092 -3.793", "H 0.434 -1.835 -1.907", "H -0.536 -2.665 -1.023", "H 4.933 -0.487 -0.188", "H 3.462 -0.025 -0.477"], "saddle 3": ["O -1.099 0.559 1.123", "Si 0.314 0.718 1.895", "O 0.349 -0.126 3.296", "Si 2.221 0.144 0.664", "Si 3.196 1.992 -0.416", "Si 2.399 2.426 -2.579", "Si 2.655 0.444 -3.808", "Si 1.160 -1.155 -2.965", "Si 1.802 -1.679 -0.765", "Si -1.020 -0.308 -3.185", "Si -1.347 1.555 -1.786", "Si 0.164 3.146 -2.641", "F 0.464 2.301 2.301", "N -1.431 -3.090 2.948", "O -3.394 0.688 2.589", "O -2.035 -0.749 4.430", "O -2.077 -1.918 0.511", "H -1.188 1.033 -0.025", "H -1.954 -3.950 3.141", "H 3.221 -0.326 1.670", "H 3.044 3.193 0.455", "H 4.658 1.717 -0.522", "H 3.289 3.478 -3.160", "H 2.363 0.690 -5.249", "H 4.063 -0.041 -3.718", "H 1.308 -2.418 -3.751", "H 3.069 -2.462 -0.855", "H 0.793 -2.570 -0.125", "H -1.213 -0.074 -4.651", "H -1.963 -1.413 -2.831", "H -2.684 2.099 -2.241", "H 0.101 4.423 -1.865", "H -0.094 3.536 -4.063", "H -1.655 -2.736 1.981", "H -0.427 -3.283 3.020", "H -1.694 -1.021 0.684", "H -1.691 -2.349 3.633", "H -2.608 0.684 1.985", "H -4.077 0.185 2.121", "H -2.253 -0.546 5.352", "H -0.497 -0.309 3.782", "H -1.576 -2.265 -0.242", "H -2.659 -0.223 3.862"], "the products' complex": ["O 0.537 -1.537 -2.209", "Si 0.848 0.063 -2.428", "O 2.103 0.648 -1.656", "Si -1.217 1.184 -2.232", "Si -2.929 -0.422 -2.318", "Si -3.353 -1.428 -0.240", "Si -4.138 0.275 1.173", "Si -2.391 1.787 1.585", "Si -1.577 2.668 -0.440", "Si -0.768 0.657 2.848", "Si 0.141 -1.070 1.555", "Si -1.537 -2.517 0.779", "F 1.119 0.174 -4.056", "N 2.401 2.254 0.444", "O 2.244 -3.083 -0.780", "O 3.827 0.335 2.017", "O 3.815 -0.898 -0.426", "H 1.161 -2.111 -1.691", "H 0.833 -0.420 0.420", "H -1.374 2.045 -3.444", "H -2.600 -1.455 -3.340", "H -4.211 0.218 -2.738", "H -4.434 -2.442 -0.424", "H -5.284 0.971 0.525", "H -4.620 -0.289 2.465", "H -2.907 2.938 2.384", "H -0.341 3.456 -0.168", "H -2.607 3.642 -0.905", "H 0.309 1.596 3.270", "H -1.410 0.115 4.077", "H 1.151 -1.842 2.331", "H -2.085 -3.233 1.967", "H -0.967 -3.546 -0.132", "H 2.200 1.654 -0.426", "H 3.011 3.039 0.196", "H 2.875 1.655 1.153", "H 1.531 2.628 0.834", "H 2.682 -3.741 -1.340", "H 2.926 -2.383 -0.617", "H 3.870 -0.209 1.192", "H 3.317 -0.195 2.647", "H 4.659 -0.885 -0.902", "H 3.188 -0.298 -0.950"]}, "run_times": ["search by a learned potential (OrbMol-v2) plus a model of solvation (43 atoms): 1,382 s on 32 vCPUs (AMD EPYC).", "convergence of saddles, with the descents to their ends, by B3LYP-D4 in C-PCM water, in PySCF, 3 runs (43 atoms): 1,782 to 2,520 s each on 32 vCPUs (AMD EPYC).", "relaxation of the lowest candidates by B3LYP-D4 in C-PCM water, in PySCF, 4 runs (43 atoms): 1,782 to 2,105 s each on 32 vCPUs (AMD EPYC).", "vibrations by B3LYP-D4 in C-PCM water, in PySCF, 23 runs (28 to 43 atoms): 949 to 2,568 s each on 32 vCPUs (AMD EPYC, Intel Xeon).", "search by a learned potential (OrbMol-v2) plus a model of solvation, 3 runs (15 to 30 atoms): 92 to 809 s each on 16 vCPUs (AMD EPYC).", "relaxation of the lowest candidates by B3LYP-D4 in C-PCM water, in PySCF, 2 runs (28 to 30 atoms): 405 to 910 s each on 16 vCPUs (AMD EPYC).", "relaxation of the lowest candidates by B3LYP-D4 in C-PCM water, in PySCF, 2 runs (2 to 15 atoms): 12 to 152 s each on 4 vCPUs (AMD EPYC).", "vibrations by B3LYP-D4 in C-PCM water, in PySCF, 2 runs (2 to 15 atoms): 7 to 250 s each on 4 vCPUs (AMD EPYC).", "search by a learned potential (OrbMol-v2) plus a model of solvation (2 atoms): 11 s on 4 vCPUs (AMD EPYC).", "def2-TZVPD single points in PySCF, in four functionals in SMD water, and in ωB97M-V also in C-PCM and a vacuum, 7 runs (43 atoms): 1,179 to 1,691 s each on 16 vCPUs (AMD EPYC, Intel Xeon).", "def2-TZVPD single points in PySCF, in four functionals in SMD water, and in ωB97M-V also in C-PCM and a vacuum, 2 runs (28 to 30 atoms): 810 to 991 s each on 8 vCPUs (AMD EPYC, Intel Xeon).", "def2-TZVPD single points in PySCF, in four functionals in SMD water, and in ωB97M-V also in C-PCM and a vacuum, 2 runs (2 to 15 atoms): 11 to 102 s each on 4 vCPUs (AMD EPYC)."]}